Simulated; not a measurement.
{"formula": "Ca2Au6Si", "space_group": "Fm-3m", "property": "relaxed structure and formation energy", "method": {"name": "r²SCAN", "program": "dft", "known_error": "On alloys and other crystals with few anions or none in our tests, it missed measured formation enthalpies by 0.05 eV per atom and volumes by 1.5% on average. Its competing phases and elements may have used any of our builds. Put on one zero, their energies agreed within 0.13 meV per atom in nine of ten, but about one magnetic run in fifty ended in another state."}, "notes": ["A learned potential took the relaxation's first steps, and DFT finished it. No distortion of lower symmetry was looked for, except any that an order of spins or orbitals brings, so the crystal may be unstable against one.", "The values with spin–orbit coupling rest on a further run, with no atom moved. All the others leave it out.", "The hull is built from a list of measured and predicted phases of these elements, in the same method. Most of those were relaxed by a learned potential and then loosely by DFT, which in a few left the potential's cell as it was.", "In our tests the cohesive energies of 22 transition metals missed by 0.4 eV per atom on average, and a compound carries its elements' errors in proportion.", "The states at the Fermi level are averaged over about 0.1 eV.", "The formation energy is relative to fcc Ca, fcc Au and diamond Si.", "Our list of phases has no other structure of this formula, so none was compared."], "caution": "Some of these results are doubtful; see the notes after them.", "values": {"formation_energy_eV_per_atom": -0.542, "energy_above_hull_meV_per_atom": 57, "cohesive_energy_eV_per_atom": 3.81, "band_gap_eV": 0.0, "states_at_fermi_level_per_eV_per_atom": 0.32, "unenhanced_sommerfeld_coefficient_mJ_per_K2_per_mol_of_atoms": 0.75, "density_g_per_cm3": 11.69, "volume_Å3_per_atom": 20.36, "magnetic_order": "none", "formation_energy_with_spin_orbit_eV_per_atom": -0.54, "band_gap_with_spin_orbit_eV": 0.0, "states_at_fermi_level_with_spin_orbit_per_eV_per_atom": 0.33, "dimensions_of_bonding": 3, "is_polar": false, "nearest_neighbours_Å": {"Au–Si": 2.45, "Ca–Au": 3.19}, "neighbours": {"Ca": "12 Au at 3.19 Å [cuboctahedron]", "Au": "1 Si at 2.45 Å, 4 Au at 2.91 Å and 4 Ca at 3.19 Å", "Si": "6 Au at 2.45 Å [octahedron]"}, "shortest_distances_of_other_pairs_Å": {"Ca–Si": 3.9}, "lowest_mixture_of_other_formulas": [{"formula": "Ca3Au9Si2", "space_group": "Pnnm", "share_of_atoms": 0.778, "formation_energy_eV_per_atom": -0.593, "structure_is_by_analogy": true}, {"formula": "Ca2Au7", "space_group": "Cmcm", "share_of_atoms": 0.167, "formation_energy_eV_per_atom": -0.571, "structure_is_by_analogy": true}, {"formula": "CaAu2", "space_group": "Imma", "share_of_atoms": 0.056, "formation_energy_eV_per_atom": -0.763, "structure_is_from": "the Materials Project"}], "energy_above_that_mixture_meV_per_atom": 57}, "structure": {"cell": {"a": 9.017}, "sites": [["Ca", "8c", 0.25, 0.25, 0.25], ["Au", "24e", 0.2716, 0, 0], ["Si", "4a", 0, 0, 0]], "relaxed_in": "r²SCAN", "before_relaxation": {"source": "a calculated one from the Open Quantum Materials Database", "space_group": "Fm-3m", "cell": {"a": 9.099}, "sites": [["Ca", "8c", 0.25, 0.25, 0.25], ["Au", "24e", 0.2711, 0, 0], ["Si", "4a", 0, 0, 0]]}}, "notes_on_the_results": {"notes": ["In a separate calculation of its elastic constants at 0 K, a strain lowered the structure's energy, so it came out mechanically unstable. These values are for it undistorted.", "The relaxed crystal is itself among the listed phases, one from OQMD.", "No lower state came from starting with parallel spins."]}, "run_times": {"relaxation_and_ground_state": ["The learned potential PET-MAD, first guess at the structure, which DFT may not use (9 atoms): 13 s on 4 vCPUs (AMD EPYC).", "r²SCAN single point, 5 runs (9 atoms): from 5 s (6×6×6 k-mesh, spin-polarised, light settings) to 13 s (4×4×4 k-mesh, spin-polarised) on 4 vCPUs, summing to 39 s.", "r²SCAN relaxation (9 atoms, 6×6×6 k-mesh, 6 steps): 8 s on 4 vCPUs (AMD EPYC 9R45).", "r²SCAN single point with band energies (9 atoms, 6×6×6 k-mesh, bands at 68 k-points): 3 s on one H100 GPU.", "r²SCAN single point with density of states (9 atoms, 5×5×5 k-mesh, 10×10×10 k-mesh for the density of states): 6 s on 16 vCPUs (AMD EPYC).", "r²SCAN+SOC single point with density of states (9 atoms, 5×5×5 k-mesh, 10×10×10 k-mesh for the density of states): 23 s on 4 vCPUs (AMD EPYC).", "Together these used 7.1 vCPU-minutes and 3 s of an H100."]}}